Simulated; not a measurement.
{"formula": "HfIrPdAl", "space_group": "F-43m", "property": "Mössbauer parameters", "of": {"nucleus": "193Ir"}, "method": {"name": "r²SCAN", "program": "dft", "known_error": "In our tests its isomer shifts missed 7 measured ones by 0.12 mm/s on average, of a range of 2.5, but none was in an alloy."}, "notes": ["The parameters are for atoms at rest. They are calculated with harder PAW data than usual. Velocities are for the γ ray of 73 keV.", "The isomer shift is against Ir metal, from the density at the nucleus by a straight line that is fitted to the measured shifts of 7 sites. So few sites make the known error itself unsure, and five of them are complex ions, which we calculated in salts of our own choice.", "The values leave out spin–orbit coupling."], "structure": {"cell": {"a": 6.341}, "sites": [["Hf", "4a", 0, 0, 0], ["Ir", "4c", 0.25, 0.25, 0.25], ["Pd", "4d", 0.75, 0.75, 0.75], ["Al", "4b", 0.5, 0.5, 0.5]], "relaxed_in": "r²SCAN", "starting_structure": "a calculated one from the Alexandria database"}, "values": {"sites": {"Ir": {"isomer_shift_mm_per_s": 1.25, "quadrupole_splitting_mm_per_s": 0}}}, "ground_state": {"method": "r²SCAN", "program": "dft", "energy_above_hull_meV_per_atom": 48, "magnetic_order": "none"}, "notes_on_the_results": {"notes": ["By Löwdin's projections, Ir's d orbitals hold 8.08 electrons. These counts move charge from anions to cations, so they compare only between sites with like neighbours, and to about 0.03 electron."]}, "run_times": {"this_property": ["r²SCAN single point with electric field gradients, 2 runs (4 atoms, 800 eV cutoff): 54 s (18×18×18 k-mesh) and 1.9 min (25×25×25 k-mesh) on 4 vCPUs (AMD EPYC).", "r²SCAN single point (4 atoms, 15×15×15 k-mesh): 13 s on 4 vCPUs (AMD EPYC).", "Together these used 12 vCPU-minutes."]}}